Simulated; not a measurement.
{"formula": "LaZrSb", "space_group": "P4/nmm", "property": "magnetic moments under pressure", "method": {"name": "r²SCAN+rVV10, from cells of slightly less and more volume with the shape and atoms relaxed, at 0 K", "program": "dft", "known_error": "In our tests of r²SCAN on three strongly magnetic metals, the net moment's fall with pressure was within 12% of the measured one in two of them, but three times too small in YFe₂, and in 29 crystals whose d ln m/d ln V was 1 or more, another meta-GGA found no magnetic order in half, and typically differed by a factor of two in the rest."}, "notes": ["The values leave out spin–orbit coupling.", "The remaining notes are on the crystal's structure and ground state.", "r²SCAN+rVV10 can give a metal moments that are too large, or that the real one lacks, and can choose the wrong order."], "caution": "The crystal's structure or ground state is in some doubt; see the notes after the results.", "values": {"log_moment_slope_with_log_volume": 0.72, "hydrostatic_bulk_modulus_GPa": 76.0}, "structure": {"origin_choice": 2, "cell": {"a": 4.394, "c": 8.727}, "sites": [["La", "2c", 0.25, 0.25, 0.3567], ["Zr", "2a", 0.75, 0.25, 0], ["Sb", "2c", 0.25, 0.25, 0.7601]], "relaxed_in": "r²SCAN+rVV10", "starting_structure": "a calculated one from the Alexandria database"}, "ground_state": {"method": "r²SCAN+rVV10", "program": "dft", "energy_above_hull_meV_per_atom": 34, "magnetic_order": "ferromagnetic", "kind_of_order_is_decided_in_this_method": false}, "notes_on_the_results": {"notes": ["With 2% less and more volume (steps of 0.02 in ln V), and the shape and atoms relaxed, in the same magnetic order, the pressure changes by +1.59 and −1.45 GPa, which is a bulk modulus of 76.0 GPa. Each 1% of volume changes a by 0.32% and c by 0.36%.", "The integral of the spin density's size, which is 0.24 μB per atom, changes by −1.34% when squeezed and by +1.54% when stretched, so d ln m/d ln V is 0.72. The net moment changes by −0.012 and +0.012 μB per formula unit.", "The remaining notes are on the crystal's structure and ground state.", "The magnetic order is undecided, since the lowest states are too close to rank with confidence."]}, "run_times": {"this_property": ["r²SCAN+rVV10 relaxation in a fixed cell, 5 runs (6 atoms, 512 k-points, spin-polarised): from 12 s (1 step) to 34 s (4 steps) on 16 vCPUs, summing to 1.9 min."]}}